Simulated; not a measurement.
{"formula": "Pu2SnCl8", "space_group": "C2/m", "property": "Mössbauer parameters", "of": {"nucleus": "119Sn"}, "method": {"name": "r²SCAN+rVV10", "program": "dft", "known_error": "In our tests its isomer shifts missed 27 measured ones by 0.12 mm/s on average, and its splittings were typically a quarter off, and too large for tin(II)."}, "notes": ["The parameters are for atoms at rest. Velocities are for the γ ray of 23.87 keV. The splitting has the sign of eQVzz, for the excited level's tabulated quadrupole moment Q of −132 mb (Stone, IAEA, INDC(NDS)-0833, 2021).", "The hyperfine field rests on the calculated magnetic order, leaves out its orbital and dipolar parts, and isn't given as a value. At Sb in Pd₂MnSb it was 15% too large (Phys. Rev. C 13, OSTI 7362589).", "The isomer shift is against CaSnO₃ or SnO₂, from the density at the nucleus by a straight line that is fitted to the measured shifts of 27 sites. How well it ranks similar crystals hasn't been tested.", "Spin–orbit coupling is left out, which can move the gradients at and beside Pu and Sn. In our tests it moved some heavy elements' by next to nothing, and Bi's in Bi₂Se₃ by over half.", "The gradients are those of the magnetic state, whose order, uneven filling of the orbitals or slight distortion can give a site a gradient or an asymmetry that the structure's symmetry forbids.", "The remaining notes are on the crystal's structure and ground state.", "A partly filled 5f shell has several states in r²SCAN, and a calculation can end in one that is up to 0.1 eV per atom above the lowest, with another gap and another ranking of the magnetic orders.", "r²SCAN puts the filled 5f levels of plutonium too high and the empty ones too low, so the real gap may be much wider than r²SCAN's, as it was by 1.5 to 2 eV in our tests of three dioxides.", "r²SCAN+rVV10 can choose the wrong magnetic order, or give one to a crystal that really has none."], "caution": "The crystal's structure or ground state is in some doubt; see the notes after the results.", "values": {"sites": {"Sn": {"isomer_shift_mm_per_s": 4.35, "quadrupole_splitting_mm_per_s": -0.66, "Vzz_1e21_V_per_m2": 7.97, "asymmetry": 0.02, "Vzz_axis": "at 75° to its shortest bond (to Cl)", "contact_hyperfine_field_T": null}}}, "structure": {"cell": {"a": 20.141, "b": 4.042, "c": 7.148, "beta": 88.33}, "sites": [["Pu", "4i", 0.3391, 0, 0.6652], ["Sn", "2a", 0, 0, 0], ["Cl", "4i", 0.1101, 0, 0.5557], ["Cl", "4i", 0.1421, 0, 0.0523], ["Cl", "4i", 0.2643, 0, 0.3157], ["Cl", "4i", 0.4786, 0, 0.737]], "relaxed_in": "r²SCAN+rVV10", "starting_structure": "a calculated one from the Alexandria database"}, "ground_state": {"method": "r²SCAN+rVV10", "program": "dft", "energy_above_hull_meV_per_atom": 62, "magnetic_order": "antiferromagnetic"}, "notes_on_the_results": {"notes": ["At Sn the calculation gives a contact hyperfine field of zero.", "By Löwdin's projections, Sn's valence shell holds 1.96 s and 1.28 p electrons, of which the p orbital along the axis of Vzz holds 0.37 electrons, and the two across it 0.45 each on average. These counts move charge from anions to cations, so they compare only between sites with like neighbours, and to about 0.03 electron. In our tests an imbalance of under 0.2 electron followed the gradient poorly. In a few test crystals an s electron was worth about +3.6 mm/s of shift, and a p electron −0.4.", "The remaining notes are on the crystal's structure and ground state.", "The ground state's moments on plutonium are the spins alone, without the orbital moments that spin–orbit coupling brings. The real moments on plutonium, and their order, may be quite different, or they may vanish."]}, "run_times": {"this_property": ["r²SCAN+rVV10 single point with electric field gradients (22 atoms, 72 k-points, spin-polarised): 9.4 min on 16 vCPUs (Intel Xeon).", "r²SCAN+rVV10 single point (22 atoms, 72 k-points, spin-polarised): 3.0 min on 16 vCPUs (Intel Xeon).", "Together these used 3.3 vCPU-hours."]}}